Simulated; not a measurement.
{"formula": "FeNb3(PO4)6", "space_group": "R3", "property": "refractive index and optical absorption", "method": {"name": "r²SCAN+U by independent particles, moved to HSE06's gap, without excitons, local fields, phonons or spin–orbit coupling", "program": "dft", "known_error": "We have no test on magnets, and in our tests on 54 other crystals with direct gaps over 1.2 eV, it missed the refractive index measured below the gap by 3% on average."}, "notes": ["In a magnet one shift for all transitions is crude, and those within an ion's own shell, which colour many such crystals, are missing.", "The onsets share the error of HSE06's gap. In our tests on 44 magnetic insulators of 3d metals, HSE06 missed the measured gap, mostly an edge of absorption, by 0.7 eV on average, and was usually too wide.", "Coordinates of k are in the reciprocal axes of the conventional cell.", "The remaining notes are on the crystal's structure and ground state.", "In our tests on oxides, the gap in r²SCAN with a U missed measured ones by 0.5 eV on average, and was about as often too wide as too narrow.", "r²SCAN+U can choose the wrong magnetic order, or give one to a crystal that really has none."], "caution": "The crystal's structure or ground state is in some doubt; see the notes after the results.", "structure": {"cell": {"a": 8.647, "c": 22.244}, "sites": [["Fe", "3a", 0, 0, 0.0007], ["Nb", "3a", 0, 0, 0.2182], ["Nb", "3a", 0, 0, 0.5], ["Nb", "3a", 0, 0, 0.7164], ["P", "9b", 0.003, 0.2796, 0.1066], ["P", "9b", 0.0045, 0.7178, 0.6092], ["O", "9b", 0.0122, 0.8233, 0.5524], ["O", "9b", 0.0465, 0.2087, 0.7639], ["O", "9b", 0.0523, 0.2092, 0.0532], ["O", "9b", 0.0179, 0.824, 0.2671], ["O", "9b", 0.1519, 0.474, 0.1183], ["O", "9b", 0.1615, 0.4722, 0.8311], ["O", "9b", 0.1743, 0.7093, 0.3298], ["O", "9b", 0.1753, 0.7171, 0.6167]], "relaxed_in": "r²SCAN+U (U = 2.5 eV on Fe)", "starting_structure": "a calculated one from the Materials Project"}, "values": {"refractive_index_at_long_wavelengths": 1.79, "electronic_permittivity": 3.21, "refractive_index_at_589_nm": 1.84, "refractive_index_at_589_nm_by_polarisation": {"across c": 1.84, "along c": 1.83}, "birefringence_at_long_wavelengths": 0.015, "birefringence_at_589_nm": 0.017, "abbe_number": 23, "onset_of_direct_absorption_at_1_per_μm_eV": 4.47, "onset_above_band_gap_eV": 0.04, "onset_of_direct_absorption_at_10_per_μm_eV": 4.71, "direct_absorption_at_589_nm_per_μm": 0, "efficiency_of_an_ideal_solar_cell_0.5_μm_thick_by_direct_absorption_percent": 0.0}, "ground_state": {"method": "r²SCAN+U", "program": "dft", "energy_above_hull_meV_per_atom": 0, "magnetic_order": "ferromagnetic", "kind_of_order_is_decided_in_this_method": false}, "notes_on_the_results": {"notes": ["Every transition is moved up by 1.15 eV, which makes the least direct gap 4.45 eV, as in HSE06. That is also its band gap, to within 0.02 eV.", "The transition across r²SCAN+U's least direct gap, at a point near k = (0.13, 0.07, 0.27), is weak: its Kane energy 2|p|²/m is 0.04 eV, as a mean over polarisations (0.04 across c and 0.03 along c). That is summed over the 2 transitions within about 0.03 eV of the lowest. The first transition at that point whose mean Kane energy is 1 eV or more lies 0.78 eV higher.", "The polarisations' onsets lie close together: their spread, from where one reaches 1 per μm to where all do, is 0.02 eV.", "Up to 11 eV, the mean ε₂, smoothed, has peaks of 4.5 at 5.5 eV and 1.9 at 10.6 eV.", "The remaining notes are on the crystal's structure and ground state.", "The magnetic order is undecided, since the lowest states are too close to rank with confidence. The spins lie 8.6 Å or more apart and hardly couple, so they would be paramagnetic at all but the lowest temperatures."]}, "run_times": {"this_property": ["HSE06 single point with band energies (34 atoms, 16 k-points, bands at 6 k-points, spin-polarised): 3.0 min on 16 vCPUs (AMD EPYC).", "r²SCAN+U single point with independent-particle optics, 2 runs (34 atoms, 98 k-points, spin-polarised): 86 s (1 k-point for the optics, 74 empty bands) and 17 min (123 empty bands) on 16 vCPUs (AMD EPYC).", "Together these used 5.8 vCPU-hours."]}}